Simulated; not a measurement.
{"formula": "ZrV2Ga4", "space_group": "I4/mmm", "property": "surface energy and work function", "of": {"face": "(1 0 0)", "termination": "2 Ga, with ZrV2 at 1.27 Å beneath it as cut"}, "method": {"name": "r²SCAN on a slab", "program": "dft", "known_error": "In our r²SCAN tests on four faces of Fe and Ni, work functions were 0.25 to 1.0 eV too low, and Fe's mean surface energy matched measurement; other magnets' are untested."}, "notes": ["The slab was started in the crystal's magnetic order, and no other was tried at the face.", "The surface stress is rough: in our test on one face of a metal, it went from 0.8 to 1.9 N/m with the mesh and the thickness.", "The moments are sizes, for each element's outermost atoms, however deep those lie. Each is within a sphere whose radius is about 0.4 of its atom's shortest bond, so a change in that bond at the face changes the value by that alone.", "The cut breaks 23.8 V–Ga (2.67 Å), 11.9 Ga–Ga (2.78 Å), 11.9 Zr–Ga (2.77 Å) and 11.9 Zr–V (3.48 Å) bonds per nm², for the two new faces together.", "The slab is bare and stoichiometric. A learned potential (PET-OMat) chose its cut and starting positions, from which r²SCAN relaxed it. A reconstruction may have been missed, and no other thickness was tried."], "caution": "The crystal's structure or ground state is in some doubt; see the notes after the results.", "values": {"surface_energy_J_per_m2": 1.92, "work_function_eV": 4.52, "tensile_surface_stress_averaged_over_directions_N_per_m": 2.8, "outer_atoms_move_out_from_slab_middle_A": {"Ga": -0.03}, "moment_within_spheres_of_topmost_atoms_μB": {"V": 1.65}, "their_moment_within_spheres_in_the_crystal_μB": {"V": 1.43}}, "structure": {"cell": {"a": 6.453, "c": 5.219}, "sites": [["Zr", "2a", 0, 0, 0], ["V", "4d", 0, 0.5, 0.25], ["Ga", "8h", 0.3032, 0.3032, 0]], "relaxed_in": "r²SCAN", "starting_structure": "a calculated one from the Materials Project", "slab": {"atoms": 28, "thickness_A": 12.9, "surface_cell": {"a": 5.22, "b": 6.45, "gamma": 90.0}}}, "ground_state": {"method": "r²SCAN", "program": "dft", "energy_above_hull_meV_per_atom": 0, "magnetic_order": "antiferromagnetic"}, "notes_on_the_results": {"notes": ["The remaining notes are on the crystal's structure and ground state.", "Only some starts reach its moments, and DFT often gives such a metal moments that the real one lacks, so this one's may not be real."]}, "run_times": {"this_property": ["The learned potential PET-OMat, first guess at the structure, which DFT may not use (14 atoms): 8 s on 4 vCPUs (Intel Xeon).", "The learned potential PET-OMat, screening and relaxations of candidate slabs, 4 runs: from 73 s (at most 96 atoms, 1 face) to 4.0 min (at most 96 atoms, 9 faces) on 16 vCPUs (AMD EPYC), summing to 9.0 min.", "r²SCAN relaxation in a fixed cell, 3 runs (spin-polarised, cell with vacuum, 6 steps): from 62 s (28 atoms, 42 k-points) to 2.1 min (42 atoms, 30 k-points) on 16 vCPUs (AMD EPYC), summing to 5.1 min.", "r²SCAN single point, 6 runs (spin-polarised): from 63 s (14 atoms, 990 k-points) to 2.6 min (42 atoms, 66 k-points, cell with vacuum) on 16 vCPUs (AMD EPYC), summing to 9.1 min.", "Together these used 6.2 vCPU-hours.", "These runs were for 3 cuts of its faces together."]}}